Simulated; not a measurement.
{"formula": "HgCd3Cl8", "space_group": "R-3m", "property": "point defect", "of": {"defect": "Mn on Cd's site"}, "method": {"name": "HSE06 supercell at one k-point, with the atoms held where r²SCAN+rVV10 left them after a search in PBEsol, and corrected for its size", "program": "VASP 6.6.1, with our DFT code for the band gap and the permittivities, and pydefect 0.10.1 for the correction", "known_error": "Twelve levels of V to Ni in five semiconductors, none an oxide or halide, lay 0.2 eV too near the valence band on average and up to 0.75."}, "notes": ["Charges from +3 to −3 were calculated, in a supercell of 48 atoms whose images lie 10.6 Å apart. There, at one mean-value k-point, away from Γ, VASP relaxed 46 defect structures with PBEsol, and then, with r²SCAN+rVV10, the best at each charge that the defect held. A relaxation stops, often at its first step in the second functional, once it is predicted to gain under 4 meV more in the first or 8 meV in the second, and that gain is counted. One that runs out of steps may have up to 50 meV left. The size correction (after Kumagai and Oba) uses a static permittivity of 4.0 to 8.5 by axis.", "Only the nearest neighbours are listed, so longer bonds may be left out.", "The remaining notes are on the crystal's structure and ground state.", "The gap of a halide in r²SCAN+rVV10 is typically 25 to 35% too narrow, by our tests."], "caution": "Some of these results are doubtful; see the notes after them.", "values": {"host_band_gap_eV": 3.78, "stable_charges": [1, 0, -2], "transition_levels": [{"charges": "+1/0", "above_valence_band_eV": 0.81, "below_conduction_band_eV": 2.97}, {"charges": "0/-2", "above_valence_band_eV": 3.68, "below_conduction_band_eV": 0.1}]}, "structure": {"cell": {"a": 7.7, "c": 17.432}, "sites": [["Hg", "3a", 0, 0, 0], ["Cd", "9e", 0.5, 0, 0], ["Cl", "6c", 0, 0, 0.2511], ["Cl", "18h", 0.1641, 0.8359, 0.5838]], "relaxed_in": "r²SCAN+rVV10", "starting_structure": "a calculated one from the Alexandria database"}, "ground_state": {"method": "r²SCAN+rVV10", "program": "our DFT code", "energy_above_hull_meV_per_atom": 8, "magnetic_order": "none"}, "notes_on_the_results": {"notes": ["VASP then ran HSE06 on six of the defect's structures and on the perfect cell, with the atoms held. Those are the states that were stable in r²SCAN or might become so, with any other spin that lay lowest in PBEsol but that neither of the two could hold, and the hybrid hasn't tested any other charge. The valence-band top is the perfect cell's highest level, moved by r²SCAN's step from its k-point to the true top, and the gap of 3.8 eV is HSE06's by our DFT code. These values leave out spin–orbit coupling, which narrows the ground state's gap by 0.04 eV.", "As the Fermi level rises through the gap, the defect's charge goes from +1 to 0, then −2. (+1/0) lies 0.81 eV above the valence-band top and 2.97 eV below the conduction-band bottom. (0/−2) lies 3.68 eV above the valence-band top and 0.10 eV below the conduction-band bottom. It takes more than one electron at once (negative U), and there the charge −1 lies 0.48 eV higher.", "Counting from the valence-band top, the study from r²SCAN+rVV10's energies, in the same gap, has (+2/+1) at 0.36 eV; (+1/0) at 1.15 eV; (0/−2) at 3.58 eV.", "At a charge of +1, with four unpaired electrons and 93% of the atoms' spin on one Mn, it has 6 Cl at 2.31 to 2.62 Å, where Cd had 6 Cl at 2.64 Å. At a charge of 0, with five unpaired electrons and 97% of the atoms' spin on one Mn, it has 6 Cl at 2.54 Å, where Cd had 6 Cl at 2.64 Å. At a charge of −2, with five unpaired electrons and 97% of the atoms' spin on one Mn, it has 6 Cl at 2.54 to 2.58 Å, where Cd had 6 Cl at 2.64 Å.", "In HSE06 some of the charge is in a band at a charge of +3, so that state is left out.", "At a charge of +1 at least one starting structure didn't settle, or rearranged the whole cell, and is left out. Where Mn has a partly filled d or f shell, its levels are less sure, since its structures and spins come from semilocal functionals, and a hybrid too can misplace such a shell. That near the conduction-band bottom, and at so high a charge, (0/−2) may not lie in the gap at all, given the error of the correction for the cell's size.", "In the study in r²SCAN, the last electron at a charge of −2 is bound hardly more deeply, if at all, than one that traps itself in the perfect crystal, which gains 0.49 eV with its self-interaction avoided. So it may belong or pass to the host, and that charge may not be stable. HSE06 often makes so wide a gap too narrow, by a few tenths of an eV or, in the widest, by over 2 eV, so levels may lie further from one edge or both than is given, and one just inside the true gap may be missed."]}, "run_times": {"this_property": ["Our DFT code, r²SCAN single point, 2 runs (12 atoms): 9 s (50 k-points) and 17 s (5×5×5 k-mesh) on 4 vCPUs (Intel Xeon).", "Our DFT code, r²SCAN single point with band energies, 3 runs (12 atoms): from 5 s (50 k-points, bands at 4 k-points) to 10 s (50 k-points, bands at 49 k-points) on 4 vCPUs, summing to 23 s.", "Our DFT code, HSE06 single point with band energies (12 atoms, 50 k-points, bands at 1 k-point): 35 s on 16 vCPUs (AMD EPYC).", "Our DFT code, r²SCAN DFPT Γ-point phonons, permittivity and Born charges with their ground state (12 atoms, 4×4×4 k-mesh, further k-points of its own for the field's response): 29 s on 16 vCPUs (AMD EPYC).", "pydefect, finite-size charge corrections, 48 runs: 2 to 5 s each on 4 vCPUs, summing to 2.0 min.", "Its runs, timed or not, include those on the perfect crystal, and the semilocal search for the defect's structures."]}}